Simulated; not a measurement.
{"material": "amorphous Si₅₇Ta₂₀Mg₁₅Al₈ oxynitride with 26% N", "family": "silicate, aluminate and oxynitride glasses", "design": {"Al": 8, "Mg": 15, "Sr": 0, "La": 0, "Y": 0, "Sc": 0, "Ta": 20, "Ti": 0, "nitrogen": 26}, "nominal_atomic_percent": {"Si": 21.19, "Ta": 7.43, "Mg": 5.58, "Al": 2.97, "O": 46.49, "N": 16.34}, "method": "A learned potential (a NEP fitted to r²SCAN) cooled 16 melts of about 400 atoms from 3888 K at 7 K/ps in LAMMPS. Anions were kept from pairing in the melts, and any percentage of N in the name is of the anions. The densities and neighbours are the potential's, at 300 K, over the 16 that stayed amorphous. The mean coordination counts the anions around a cation, which lie within 2.4 Å of Al, 2.7 Å of Mg, 2.1 Å of Si and 2.6 Å of Ta, or 0.1 Å more for nitrogen. The neighbours are counted in the same way. The rest are means over small cells, which the potential quenched faster. r²SCAN in the DFT code relaxed the atoms without spin, in a cell whose volume the potential had set, and HSE06 was run on the result. A gap lies between a cell's highest filled and lowest empty levels at Γ, so tail and defect states count. The formation energy is from the elements' crystals and O₂ and N₂ molecules, with no correction. The quench is many orders of magnitude faster than any real melt's, and the glass has no hydrogen or pores, so a deposited film may be denser or lighter. This composition may crystallise, unmix or lose nitrogen when it is really melted.", "check_against_measurements": {"summary": "This method's density was compared with 56 measurements on bulk silicate, aluminate and oxynitride glasses, of which 23 were new after the potential's last refit. It was 4% low on average and 11% low at worst, in the only glass with Ta, and a change between two glasses was off by 3.7% (root mean square). Only one glass had Ti, and every one with nitrogen also had Mg, Sr, Sc, Y or La. The number density is the same quantity over the known mean mass, so it has the same errors. No deposited film was compared, and nor was any gap, formation energy or coordination number.", "properties": {"density": {"bar": "met", "least_change_taken_as_resolved": "8%"}, "number density": {"bar": "met", "least_change_taken_as_resolved": "8%"}}}, "density_g_per_cm3": {"mean": 3.884, "standard_error": 0.015}, "atoms_per_nm3": {"mean": 74.792, "standard_error": 0.32}, "mean_coordination": {"mean": 4.356, "standard_error": 0.008}, "formation_energy_ev_per_atom": {"mean": -2.394, "standard_error": 0.012}, "r2scan_gap_ev": {"mean": 3.009, "standard_error": 0.125}, "hse06_gap_ev": {"mean": 3.937, "standard_error": 0.129}, "each_glass_density_g_per_cm3": [3.895, 3.921, 3.964, 3.81, 3.939, 3.861, 3.936, 3.94, 3.747, 3.835, 3.937, 3.819, 3.945, 3.868, 3.867, 3.868], "neighbours": {"Al": {"O": {"number": 3.22, "distance_angstrom": 1.795}, "N": {"number": 0.963, "distance_angstrom": 1.897}}, "Mg": {"O": {"number": 3.838, "distance_angstrom": 2.113}, "N": {"number": 0.922, "distance_angstrom": 2.202}}, "Si": {"O": {"number": 2.733, "distance_angstrom": 1.64}, "N": {"number": 1.273, "distance_angstrom": 1.722}}, "Ta": {"O": {"number": 3.111, "distance_angstrom": 1.998}, "N": {"number": 2.008, "distance_angstrom": 2.016}}}, "small_cells": {"asked": 6, "relaxed": 6, "with_hse06": 6, "whose_relaxation_ended_early": 0, "with_crystalline_order": 0}, "run_times": ["a learned potential's quench at 7 K/ps in LAMMPS, 4 melts to a run, 4 runs (399 to 401 atoms): 3,219 to 3,299 s each on 4 vCPUs (Intel Xeon).", "a learned potential's quench of 6 small cells in LAMMPS (81 atoms): 218 s on 4 vCPUs (AMD EPYC).", "r²SCAN relaxation, 6 runs (78 to 83 atoms): 53 to 82 s each on 16 vCPUs (Intel Xeon).", "r²SCAN single point, 6 runs (78 to 83 atoms): 8 to 13 s each on 16 vCPUs (Intel Xeon).", "HSE06 single point, 6 runs (78 to 83 atoms): 18 to 49 s each on 16 vCPUs (Intel Xeon)."]}